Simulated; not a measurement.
{"step": "SiCl2F2* → SiCl2F* + F*", "face": "C54-TiSi₂(131)", "about": "Part of a network of reactions for the thermal atomic layer deposition of TiSi2 on itself. The slab was cut from the crystal at rev-vdW-DF2's lattice (a = 4.805, b = 8.267, c = 8.541 Å), and is 7.5 Å thick, with its lowest 50% of atoms held and Si and Ti outermost. In rev-vdW-DF2 its surface energy is 10% above that of the lowest face that was tried, (111), at chemical potentials midway between those of the film's equilibria with its two neighbouring solids. In rev-vdW-DF2's tests of this slab with Cl, CO and an adatom, a finer k-mesh than the energies' moved an energy of adsorption by up to 0.01 eV (0.8%), a wider cell (where the site was the same) by 0.008 eV (0.5%), and more held layers by 0.01 eV (0.7%), where the percentages are of those energies' mean size. By rev-vdW-DF2's static energies this ending would take up more Si even at the film's Si-poor limit, so a lone fragment here binds to a face that would probably be partly covered. The film is taken to be this form of the crystal, though it may grow in another, or be amorphous.", "method": "Plane-wave PAW DFT in our DFT code. rev-vdW-DF2 made the structures and vibrations, from starts that learned potentials proposed, and r²SCAN+rVV10, optB88-vdW and RPBE are single points on those structures. optB88-vdW is close kin to rev-vdW-DF2, so their agreement shows little, and RPBE has no dispersion, so it binds large fragments too weakly. A star marks what is adsorbed. Each fragment is alone in its cell on a clean face, where a film that grows is crowded and rough. Energies are electronic, with no zero-point energy unless they say so. The slab is Ti24Si48, with its lowest 36 atoms held, in a cell of 1.11 nm² by 25 Å, with a dipole correction. Its k-mesh is 2×2 shifted for structures and 3×3 shifted for energies, which are extrapolated from a Gaussian smearing of 0.2 eV. Each energy had a search for lower electronic states. rev-vdW-DF2's also tested for a magnet, and the other methods have spin only where it found one. Wavenumbers are with the slab held still, so by the reduced mass the stretch of a bond to one of its atoms is too low, by up to about half where that atom is much the lighter. Reactants and products are each at their lowest found, and apart, from runs that aren't among those timed here. For a metal complex that any cycle doses, a whole silane, H2, O2, O3 and N2O, that is only among the forms in which it lands from the gas. Free molecules and solids were relaxed in rev-vdW-DF2 too, in cells and meshes of their own, and each method has one cutoff for them and the slab. Atoms count as bonded within 1.22 times the sum of their covalent radii plus 0.1 Å, and hollows of different stacking aren't told apart.", "search": "The learned potential PET-MAD began 18 scans and 40 guesses with the bonds half made, and refined the lowest. Another learned potential climbed from 32 copies of the lowest tops. DFT tried 1 of the lowest paths, and a lower one may exist. Moves between sites and conformers are taken to be faster than the step. One calculator jumped between all these structures, which is the likely cause of any warning on its trajectory's energy.", "known_errors": ["Against 15 barriers of small molecules on Ru, Rh, Ir and NiAl, derived from measurements (three are those of functionals that match molecular beams, one of them RPBE), the mean absolute error was 0.41 eV (46% of the mean size) in rev-vdW-DF2, 0.50 (55%) in r²SCAN+rVV10, 0.35 (39%) in optB88-vdW and 0.16 (18%) in RPBE. On average rev-vdW-DF2 put the 7 from the gas 0.56 eV (77%) too low, the 5 splittings on the surface 0.29 eV (31%) too low and the 3 recombinations 0.28 eV (22%) too high. In rev-vdW-DF2, 29 differences between them of over 0.2 eV (0.87 on average) were 58% off, and 86% had the right sign. So rev-vdW-DF2 missed our pass mark (0.2 eV and 25%, with differences under 50% off and 85% right in sign). RPBE met it. Trends between faces are barely tested. No measured case had a halogen, a precursor or a large ligand, or was on Mo or a silicide.", "A random 162 steps were searched again on PET-MAD alone, about three times as hard and from another seed. In rev-vdW-DF2 its top was over 0.1 eV lower (about 14% of a typical barrier) in 24, and that much higher in 11. Only 10 of the lower ones were converged saddles that lead to the products, and those were at most 0.5 eV lower.", "As a test of the program alone, VASP made r²SCAN+rVV10 single points on the same structures for 1099 steps of smaller fragments without spin. Its barriers differed from our DFT code's by a mean 0.004 eV (0.6% of their mean size), and by at most 0.03."], "outcome": "The top is a saddle that was converged on DFT's forces, with a negative curvature along its mode. DFT relaxations from its two sides gave the structures before and after it. Those could stop at 0.05 eV/Å, so either may be a shelf and no true minimum. It's the highest point of a path of several stages, not all of which DFT followed. The reactants are still whole on both sides of this saddle, so it only changes how they're bound. A further search went on from there towards the products, and its top lies 0.88 eV lower in rev-vdW-DF2, though that is no converged saddle.", "top_above_the_reactants_eV": {"rev-vdW-DF2": 0.3, "r²SCAN+rVV10": 0.32, "optB88-vdW": 0.3, "RPBE": 0.44, "range": "0.14 eV, 41% of their mean size (0.02 eV without RPBE)"}, "top_above_the_free_molecule_eV": {"rev-vdW-DF2": -0.38, "r²SCAN+rVV10": -0.46, "optB88-vdW": -0.47, "RPBE": 0.46, "range": "0.93 eV, 210% of their mean size (0.09 eV without RPBE)", "signs": "differ, but only by RPBE's"}, "reaction_energy_eV": {"rev-vdW-DF2": -2.02, "r²SCAN+rVV10": -1.79, "optB88-vdW": -1.96, "RPBE": -1.64, "range": "0.38 eV, 21% of their mean size (0.23 eV without RPBE)", "signs": "agree"}, "rates": {"about": "By transition-state theory, at kT/h over the highest in free energy of the top and the two sides, with no tunnelling, diffusion or count of equivalent paths. Where two fragments meet, a constant is per site, and is to be multiplied by both coverages. The adsorbate's atoms vibrate harmonically on a rigid slab, with imaginary modes and those under 50 cm⁻¹ raised to that, which understates the entropy of what is loosely bound.", "°C": [200, 300, 400], "forward": {"rev-vdW-DF2_zero_point_change_to_the_top_eV": -0.03, "rev-vdW-DF2_prefactor_over_the_top_at_300_°C_per_s": "2.1e+12", "log10_rate_constant_per_s": {"rev-vdW-DF2": [9.5, 10.0, 10.4], "r²SCAN+rVV10": [9.3, 9.8, 10.2], "optB88-vdW": [9.4, 9.9, 10.3], "RPBE": [8.0, 8.7, 9.3], "range": [1.5, 1.3, 1.1], "range_without_RPBE": [0.2, 0.2, 0.2]}}, "backward": {"rev-vdW-DF2_zero_point_change_to_the_top_eV": 0.03, "rev-vdW-DF2_prefactor_over_the_top_at_300_°C_per_s": "4.1e+12", "log10_rate_constant_per_s": {"rev-vdW-DF2": [-12.3, -8.0, -5.0], "r²SCAN+rVV10": [-10.1, -6.1, -3.4], "optB88-vdW": [-11.7, -7.5, -4.6], "RPBE": [-9.8, -5.9, -3.2], "range": [2.5, 2.1, 1.8], "range_without_RPBE": [2.2, 1.9, 1.6]}}, "from_the_gas": {"about": "Of an ideal gas that is trapped at every collision, and then either leaves or takes this step, on 15 sites a nm².", "collisions_per_site_and_s_at_10_Pa": [6900.0, 6300.0, 5800.0], "log10_chance_per_collision": {"rev-vdW-DF2": [-0.5, -1.0, -1.3], "r²SCAN+rVV10": [-0.1, -0.4, -0.7], "optB88-vdW": [-0.1, -0.4, -0.7], "RPBE": [-9.3, -8.3, -7.5], "range": [9.2, 7.9, 6.8], "range_without_RPBE": [0.4, 0.6, 0.6]}}}, "in_rev-vdW-DF2": {"apart": {"SiCl2F2*": "F to 1 Ti", "F*": "F to 1 Ti", "SiCl2F*": "Si to 2 Si and 2 Ti; Cl to 1 Ti (×2)"}, "along_the_path": {"before": {"eV_against_the_top_on_the_structures_mesh": -0.19, "parting_F1–Si2_Å": 1.6, "bonded": "F to 1 Ti"}, "top": {"eV_against_the_top_on_the_structures_mesh": 0.0, "parting_F1–Si2_Å": 1.66, "bonded": "F to 1 Ti (×2)"}, "after": {"eV_against_the_top_on_the_structures_mesh": -0.88, "parting_F1–Si2_Å": 1.93, "bonded": "F to 1 Ti (×2); Si to 1 Si and 2 Ti"}}, "at_the_top": {"bonds_to_the_slab_Å": {"F1–Ti(s)": [2.22], "F3–Ti(s)": [2.27]}, "own_bonds_Å": {"F1–Si2": 1.66, "Si2–F3": 1.65, "Si2–Cl4": 2.02, "Si2–Cl5": 2.03}, "bader_charge_e": -0.23, "bader_charges_e": {"F1": -0.9, "Si2": 3.0, "F3": -0.9, "Cl4": -0.71, "Cl5": -0.72}, "work_function_eV": {"clean": 4.38, "with_it": 4.21}, "d_band_centre_of_the_bonded_atoms_when_clean_eV": 0.95, "largest_move_of_a_slab_atom_Å": 0.08, "wavenumbers_cm-1": "153i 20 39 52 56 123 142 210 232 254 320 439 605 620 767", "structure_Å": "F1 0.00 0.00 2.09; Si2 -1.22 -0.98 2.64; F3 -2.44 -1.91 2.02; Cl4 -2.27 0.31 3.79; Cl5 -0.16 -2.36 3.67; Ti(s) 0.57 0.45 -0.01; Ti(s) -3.03 -2.75 -0.01"}}, "notes": ["SiCl2F2* is taken as it lands from the gas, with no full bond from its Si to the slab. A form with one may be much lower, and may be the one in which it lands on another face."], "run_times": ["a search for a fragment's poses with the learned potential PET-MAD (77 atoms): 487 s on 16 vCPUs (Intel Xeon).", "a search for a step's saddles with the learned potential PET-MAD, 2 runs (77 atoms): 444 to 1,170 s each on 16 vCPUs (AMD EPYC, Intel Xeon).", "rev-vdW-DF2 search for a saddle and its ends in our DFT code, with the learned potential PET-MAD choosing the steps, 3 runs (77 atoms): 468 to 1,188 s each on 16 vCPUs (AMD EPYC, Intel Xeon).", "rev-vdW-DF2 relaxation of a slab in our DFT code (72 atoms): 31 s on 16 vCPUs (AMD EPYC).", "rev-vdW-DF2 single point on a slab in our DFT code, with a search for lower electronic states, 3 runs (72 to 77 atoms): 14 to 344 s each on 16 vCPUs (AMD EPYC).", "r²SCAN+rVV10 single point on a slab in our DFT code, with a search for lower electronic states, 2 runs (72 to 77 atoms): 104 to 130 s each on 16 vCPUs (AMD EPYC).", "optB88-vdW single point on a slab in our DFT code, with a search for lower electronic states, 2 runs (72 to 77 atoms): 31 to 82 s each on 16 vCPUs (AMD EPYC).", "RPBE single point on a slab in our DFT code, with a search for lower electronic states, 2 runs (72 to 77 atoms): 40 to 47 s each on 16 vCPUs (AMD EPYC, Intel Xeon).", "searches for saddles and their ends with a learned potential, and not DFT (77 atoms): 18 s on one shared H100.", "rev-vdW-DF2 force constants of an adsorbate by finite differences in our DFT code (77 atoms): 331 s on 16 vCPUs (AMD EPYC)."]}